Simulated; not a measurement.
{"formula": "Rb4Ac3ScS8", "space_group": "R-3m", "property": "electric field gradients and quadrupole couplings", "method": {"name": "r²SCAN+rVV10", "program": "dft", "known_error": "In our tests on 74 crystals, 83 quadrupole couplings of various elements lay typically 10% from the measured ones, and within 25% four times in five, though small ones can be far off."}, "notes": ["The gradients are for atoms at rest. Vzz is the tensor's principal value of largest size. A coupling is the size of eQVzz/h, for the isotope's tabulated quadrupole moment Q (Stone, IAEA, INDC(NDS)-0833, 2021). A site's number counts its element's sites in the structure's order.", "We haven't compared a gradient at Ac with measurement, so the known error doesn't cover it.", "The values leave out spin–orbit coupling.", "The remaining notes are on the crystal's structure and ground state.", "The gap in r²SCAN+rVV10 is typically 20 to 30% too narrow, by our tests."], "structure": {"cell": {"a": 8.584, "c": 22.894}, "sites": [["Rb", "3a", 0, 0, 0], ["Rb", "9e", 0.5, 0, 0], ["Sc", "3b", 0, 0, 0.5], ["Ac", "9d", 0.5, 0, 0.5], ["S", "6c", 0, 0, 0.2374], ["S", "18h", 0.1526, 0.8474, 0.5654]], "relaxed_in": "r²SCAN+rVV10", "starting_structure": "a calculated one from the Alexandria database"}, "values": {"sites": {"Rb1": {"Vzz_1e21_V_per_m2": -2.51, "asymmetry": 0.0, "isotope": "87Rb", "quadrupole_coupling_size_MHz": 8.11, "highest_NQR_line_MHz": 4.05}, "Rb2": {"Vzz_1e21_V_per_m2": -5.4, "asymmetry": 0.48, "isotope": "87Rb", "quadrupole_coupling_size_MHz": 17.4, "highest_NQR_line_MHz": 9.04}, "Sc": {"Vzz_1e21_V_per_m2": 0.48, "asymmetry": 0.0, "Vzz_axis": "along c", "isotope": "45Sc", "quadrupole_coupling_size_MHz": 2.53, "highest_NQR_line_MHz": 0.543}, "Ac": {"Vzz_1e21_V_per_m2": 21.0, "asymmetry": 0.43}, "S1": {"Vzz_1e21_V_per_m2": 1.28, "asymmetry": 0.0, "isotope": "33S", "quadrupole_coupling_size_MHz": 2.15, "highest_NQR_line_MHz": 1.07}, "S2": {"Vzz_1e21_V_per_m2": 3.89, "asymmetry": 0.19, "isotope": "33S", "quadrupole_coupling_size_MHz": 6.52, "highest_NQR_line_MHz": 3.28}}}, "ground_state": {"method": "r²SCAN+rVV10", "program": "dft", "energy_above_hull_meV_per_atom": 49, "magnetic_order": "none"}, "run_times": {"this_property": ["r²SCAN+rVV10 single point with electric field gradients (16 atoms, 108 k-points): 14 s on 16 vCPUs (Intel Xeon)."]}}